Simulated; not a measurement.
{"formula": "CaPd2P2", "space_group": "I4/mmm", "property": "phonon-limited electrical resistivity", "method": {"name": "Harmonic phonons and their coupling to the electrons by linear response in r²SCAN, without spin–orbit coupling, and then the Boltzmann equation, whose result our own script scales to the converged plasma energy", "program": "dft", "known_error": "In our tests it gave 0.35 to 1.6 times the measured resistivities of 37 compounds, and typically 0.85 times."}, "notes": ["The mesh of phonons stands for a supercell 12 Å wide. The electrons' smearing of 0.4 eV, with which the phonons were calculated, can hide a weak charge-density wave. For the sums over the Fermi surface, the phonons and their coupling were interpolated onto a much denser mesh.", "The resistivity that is given without an axis is the inverse of the conductivity's mean over directions, the mean free path is a mean too, and the plasma energy a root mean square.", "In our tests on 20 superconductors, λ in r²SCAN was typically 1.5 times the value inferred from experiment."], "caution": "Some of these results are doubtful; see the notes after them.", "values": {"resistivity_300K_microohm_cm": 20, "resistivity_by_axis_300K_microohm_cm": {"a": 31, "c": 12}, "resistivity_rise_300K_percent_per_K": 0.36, "resistivity_77K_microohm_cm": 3.5, "resistivity_of_8nm_wire_along_best_of_three_axes_300K_microohm_cm": 20, "current_weighted_mean_free_path_300K_nm": 7.2, "drude_lifetime_300K_fs": 9.4, "electronic_thermal_conductivity_by_wiedemann_franz_300K_W_per_m_K": 36, "plasma_energy_eV": 5.1, "plasma_energy_by_axis_eV": {"a": 4.5, "c": 6.2}, "root_mean_square_fermi_speed_1e6_m_per_s": 0.69, "states_of_both_spins_at_fermi_level_per_eV_per_atom": 0.35, "electron_phonon_coupling_lambda": 0.47, "transport_electron_phonon_coupling": 0.48, "phonon_energy_below_which_half_of_the_transport_coupling_lies_meV": 12, "phonon_energy_below_which_half_of_the_resistivity_at_77K_lies_meV": 10}, "measured": ["Measured: electron–phonon coupling constant 0.46 (single crystal, by McMillan's formula)."], "structure": {"cell": {"a": 4.143, "c": 9.705}, "sites": [["Ca", "2a", 0, 0, 0], ["Pd", "4d", 0, 0.5, 0.25], ["P", "4e", 0, 0, 0.3884]], "relaxed_in": "r²SCAN", "starting_structure": "a calculated one from the Materials Project"}, "ground_state": {"method": "r²SCAN", "program": "dft", "energy_above_hull_meV_per_atom": 0, "magnetic_order": "none"}, "notes_on_the_results": {"notes": ["In μΩ cm, the resistivity is 1207 times the transport coupling, λ_tr, over the square of the plasma energy in eV, times 0.96 for how fully 300 K excites the phonons, and times 0.93 for the rest: the current favours the states that scatter least, and the bands change within kT of the Fermi level. The rise with temperature and the value at 77 K are by Ziman's formula, which at 77 K lay 10 to 80% above the full Boltzmann equation in our tests.", "The wire is a square one along c, the best of three directions at right angles, whose walls scatter every electron diffusely. Wires in other directions may differ: in our two tests on cubic metals, they gave up to 7% more in NiAl, and about twice as much in ReO₃.", "The mean free path isn't scaled to the converged plasma energy, and its convergence with the mesh for the Fermi surface wasn't checked. With an eighth of the points on the mesh for the Fermi surface, the resistivity comes out within 1%, and the wire's differs by 2%. The full mesh's density of states is within 3% of the converged one. The phonons' own mesh wasn't refined. At q = (0.5, 0, 0.5) in the reciprocal axes of the cell that is given, where a distortion would double the primitive cell, the phonons are merely interpolated, so an instability there could be missed.", "The remaining notes are on the crystal's structure and ground state.", "Learned potentials relaxed some other structures of this formula and put them higher, and DFT didn't calculate them, so one may still be lower."]}, "run_times": {"this_property": ["r²SCAN single point, 2 runs (5 atoms): 6 s (128 k-points) and 10 s (1,125 k-points) on 4 vCPUs (AMD EPYC).", "r²SCAN relaxation, 2 runs (5 atoms, 4 steps): 11 s (512 k-points) and 15 s (1,125 k-points) on 4 vCPUs (AMD EPYC).", "r²SCAN DFPT electron–phonon coupling with its ground state, Boltzmann resistivity and Eliashberg equations (5 atoms, 432 k-points, 16-point q-mesh, 16,000-point fine k- and q-mesh): 34 min on 16 vCPUs (AMD EPYC).", "Together these used 9.2 vCPU-hours."]}}